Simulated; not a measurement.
{"formula": "Fe2Pt9Ga", "space_group": "P4/mmm", "property": "electric field gradients and quadrupole couplings", "method": {"name": "r²SCAN", "program": "dft", "known_error": "These runs use the DFT code's usual PAW data, as the ground state did."}, "notes": ["The gradients are for atoms at rest. Vzz is the tensor's principal value of largest size. A coupling is the size of eQVzz/h, for the isotope's tabulated quadrupole moment Q (Stone, IAEA, INDC(NDS)-0833, 2021). A site's number counts its element's sites in the structure's order.", "Spin–orbit coupling is left out, which can move the gradients at and beside Pt. In our tests it moved some heavy elements' by next to nothing, and Bi's in Bi₂Se₃ by over half.", "The remaining notes are on the crystal's structure and ground state.", "r²SCAN puts the magnetic metals Cr, Fe and Co too low in energy beside many of their compounds, so one that has been made can seem unstable, most of all where that element is among its competing phases.", "r²SCAN can give a metal moments that are too large, or that the real one lacks, and can choose the wrong order."], "caution": "Some of these results are doubtful; see the notes after them.", "structure": {"cell": {"a": 3.885, "c": 11.723}, "sites": [["Fe", "2g", 0, 0, 0.3332], ["Pt", "1c", 0.5, 0.5, 0], ["Pt", "2e", 0, 0.5, 0.5], ["Pt", "2h", 0.5, 0.5, 0.3339], ["Pt", "4i", 0, 0.5, 0.169], ["Ga", "1a", 0, 0, 0]], "relaxed_in": "r²SCAN", "starting_structure": "a calculated one from the Alexandria database"}, "values": {"sites": {"Fe": {"Vzz_1e21_V_per_m2": -0.54, "asymmetry": 0.99}, "Pt1": {"Vzz_1e21_V_per_m2": -12.4, "asymmetry": 0.02, "Vzz_axis": "along c"}, "Pt2": {"Vzz_1e21_V_per_m2": -5.54, "asymmetry": 0.28, "Vzz_axis": "at right angles to c"}, "Pt3": {"Vzz_1e21_V_per_m2": -6.54, "asymmetry": 0.09, "Vzz_axis": "along c"}, "Pt4": {"Vzz_1e21_V_per_m2": -10.0, "asymmetry": 0.17, "Vzz_axis": "at right angles to c"}, "Ga": {"Vzz_1e21_V_per_m2": 0.33, "asymmetry": 0.81, "isotope": "69Ga", "quadrupole_coupling_size_MHz": 1.36, "highest_NQR_line_MHz": 0.749}}}, "ground_state": {"method": "r²SCAN", "program": "dft", "energy_above_hull_meV_per_atom": 6, "magnetic_order": "antiferromagnetic"}, "notes_on_the_results": {"notes": ["By Löwdin's projections in the DFT code, Pt1's d orbitals hold 8.98 electrons, and dxy + dx²−y² − (dxz + dyz)/2 − dz² is +0.05, with z along the axis of Vzz; Pt3's d orbitals hold 8.99 electrons, and dxy + dx²−y² − (dxz + dyz)/2 − dz² is +0.07, with z along the axis of Vzz; Pt4's d orbitals hold 8.98 electrons, and dxy + dx²−y² − (dxz + dyz)/2 − dz² is +0.06, with z along the axis of Vzz. These counts move charge from anions to cations, so they compare only between sites with like neighbours, and to about 0.03 electron. A positive imbalance makes Vzz more positive, but uneven p orbitals, which aren't counted, often outweigh it.", "The gradient at Pt1, Pt2, Pt3 and Pt4 is what is left of large parts that cancel.", "At Fe and Ga, a coarser mesh of k-points may change the gradient by up to a quarter, or by 0.04 × 10²¹ V/m² where it is small.", "We haven't compared a gradient at Pt1, Pt2, Pt3 and Pt4 with measurement, so the known error doesn't cover it.", "The gradients are those of the magnetic state, whose order, uneven filling of the orbitals or slight distortion can give a site a gradient or an asymmetry that the structure's symmetry forbids. Where it makes a site's atoms differ, the largest is given. Vzz runs from −5.54 to −3.36 at Pt2. An NQR line leaves out the hyperfine field of that order, which would split it.", "Where the asymmetry is near 1, Vzz's sign and axis say little.", "The remaining notes are on the crystal's structure and ground state.", "In its magnetic order, a distortion strains the crystal by up to 0.4%, which is averaged out in the structure that is given."]}, "run_times": {"this_property": ["r²SCAN single point with electric field gradients (24 atoms, 528 k-points, spin-polarised): 3.2 min on 16 vCPUs (Intel Xeon).", "r²SCAN single point with electric field gradients on a coarser k-mesh as a check (24 atoms, 320 k-points, spin-polarised): 3.5 min on 16 vCPUs (Intel Xeon).", "r²SCAN single point (24 atoms, 320 k-points, spin-polarised): 95 s on 16 vCPUs (AMD EPYC).", "Together these used 2.2 vCPU-hours."]}}